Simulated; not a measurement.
{"formula": "CaZnSi", "space_group": "P6_3/mmc", "property": "Seebeck coefficient against doping and temperature", "of": {"carriers": "holes"}, "method": {"name": "Boltzmann equation at a constant relaxation time, on HSE06's bands with spin–orbit coupling, as our own script fitted them to its levels and r²SCAN's", "program": "The DFT code and BoltzTraP2 26.3.1", "known_error": "In our tests on five undoped semimetals at 300 K, it had the wrong sign in two, and missed the measured coefficients by 8 to 79 μV/K, while it gave another, Fe₂VAl, a false gap of about 1 eV. In later tests with the DFT code on ScAs and WSi₂, whose bands overlap by over 1 eV, it had the right signs, and missed their small coefficients by up to 7 μV/K. Our only test on a doped crystal whose bands overlap by over 0.1 eV in r²SCAN was Cu₃SbSe₄, which is really a semiconductor, and there it missed measured coefficients by up to 370 μV/K. Our checks add no k-points between the lines that a note describes, so a value can occasionally be off by several times what they show, above all where many bands cross near an edge, as in a supercell."}, "notes": ["Each mass is that of one parabolic band with as many holes and the same conductivity or Seebeck coefficient. Those are of the holes alone, and count the undoped crystal's own among them.", "The values without an axis are for grains of all orientations side by side.", "While one sign of carrier conducts, the coefficient depends on how the relaxation time changes with energy, and not on its length. The second set of values has scattering in proportion to the density of states, which in doped crystals missed measurements by more, nearly always falling short, and sometimes had the wrong sign. Among undoped semimetals it had the measured sign in CoSi, NbP, NbAs, TaAs and ScAs, but on r²SCAN's bands not in Fe₂VAl.", "Doping only moves the Fermi level in the static crystal's bands, which is crude at 10²¹ per cm³. Phonon drag and polarons are left out, and whether the crystal can be so doped or so heated isn't calculated."], "caution": "Some of these results are doubtful; see the notes after them.", "structure": {"cell": {"a": 4.195, "c": 8.285}, "sites": [["Ca", "2a", 0, 0, 0], ["Zn", "2c", "1/3", "2/3", 0.25], ["Si", "2d", "1/3", "2/3", 0.75]], "relaxed_in": "r²SCAN", "starting_structure": "a calculated one from the Materials Project"}, "values": {"net_doping_per_cm3": [1e+18, 1e+19, 1e+20, 1e+21], "seebeck_coefficient_microvolt_per_K": {"300 K": [-21, -19, 7, null], "600 K": [-20, -17, 9, null], "900 K": [-17, -15, 7, 38]}, "seebeck_coefficient_with_scattering_by_density_of_states_microvolt_per_K": {"300 K": [99, 98, 72, null], "600 K": [83, 82, 66, null], "900 K": [72, 71, 61, -8]}, "seebeck_coefficient_by_axis_microvolt_per_K": {"a": {"300 K": [7, 8, 23, null], "600 K": [19, 20, 36, null], "900 K": [24, 25, 39, 39]}, "c": {"300 K": [-117, -116, -88, null], "600 K": [-158, -156, -129, null], "900 K": [-172, -171, -152, null]}}, "conductivity_over_relaxation_time_1e18_per_ohm_m_s": {"300 K": [21, 21, 21, null], "600 K": [27, 27, 27, null], "900 K": [35, 35, 35, 82]}, "conductivity_over_relaxation_time_by_axis_1e18_per_ohm_m_s": {"a": {"300 K": [25, 25, 27, null], "600 K": [32, 32, 34, null], "900 K": [41, 41, 44, 120]}, "c": {"300 K": [15, 14, 9.1, null], "600 K": [18, 17, 13, null], "900 K": [22, 21, 18, null]}}, "undoped_seebeck_coefficient_microvolt_per_K": {"300 K": -22, "600 K": -20, "900 K": -18}, "undoped_seebeck_coefficient_with_scattering_by_density_of_states_microvolt_per_K": {"300 K": 99, "600 K": 84, "900 K": 72}, "undoped_seebeck_coefficient_by_axis_microvolt_per_K": {"a": {"300 K": 6, "600 K": 19, "900 K": 24}, "c": {"300 K": -117, "600 K": -158, "900 K": -173}}, "undoped_conductivity_over_relaxation_time_1e18_per_ohm_m_s": {"300 K": 21, "600 K": 27, "900 K": 35}, "undoped_conductivity_over_relaxation_time_by_axis_1e18_per_ohm_m_s": {"a": {"300 K": 25, "600 K": 32, "900 K": 41}, "c": {"300 K": 15, "600 K": 18, "900 K": 22}}, "undoped_carriers_of_each_sign_per_cm3": {"300 K": 1.1e+20, "600 K": 1.5e+20, "900 K": 2e+20}, "fermi_level_below_the_valence_band_top_eV": {"300 K": [0.27, 0.27, 0.31, null], "600 K": [0.3, 0.31, 0.34, null], "900 K": [0.35, 0.35, 0.38, 0.79]}, "conductivity_mass_in_electron_masses": {"300 K": [0.21, 0.21, 0.21, null], "600 K": [0.22, 0.22, 0.22, null], "900 K": [0.23, 0.23, 0.24, 0.34]}, "seebeck_mass_in_electron_masses": {"300 K": [0.35, 0.36, 0.36, null], "600 K": [0.37, 0.37, 0.38, null], "900 K": [0.38, 0.38, 0.39, 0.43]}, "highest_power_factor_over_relaxation_time_1e10_W_per_m_K2_s": {"300 K": 2.5, "600 K": 7.8, "900 K": 13}, "doping_at_that_power_factor_per_cm3": {"300 K": 3e+20, "600 K": 4e+20, "900 K": 6e+20}, "seebeck_coefficient_at_that_power_factor_microvolt_per_K": {"300 K": 28, "600 K": 42, "900 K": 47}, "overlap_of_these_bands_eV": 0.3}, "ground_state": {"method": "r²SCAN", "program": "dft", "energy_above_hull_meV_per_atom": 0, "magnetic_order": "none"}, "notes_on_the_results": {"notes": ["The bands are r²SCAN's, corrected by a fit to HSE06's own levels at 48 k-points. Near the edges the fit misses a point that is left out of it by about 2 meV, on average.", "The bands have an overlap of 0.30 eV, against an overlap of 0.50 eV in r²SCAN with spin–orbit coupling. A narrow gap or an overlap can change much with the method, and these results with it.", "Within 0.3 eV of their top, the valence bands have maxima at Γ (one valley) and at Γ (one valley, 0.05 eV lower).", "The sums count the calculated bands' states within 1.2 eV of the band edges, with BoltzTraP2's limit on the Fermi function's argument (fd._FD_XMAX) set to 60. For the second set, our script finds the mean squared velocity at each energy in bins of 0.005 meV, on up to eight randomly shifted k-meshes.", "BoltzTraP2 interpolated the bands from 3,435 k-points that symmetry leaves distinct, and misses further points near the edges by about 3 meV. The crystal's lattice planes lie up to 8.3 Å apart, so each k-point near a band edge was put on a line of 20 across the zone, at right angles to those planes. As a check, the sums were repeated with lines of half as many, and with a Fourier series that is smoother from one line to the next, and on a coarser mesh of the interpolated bands, each time with other random shifts. That changes the given tables of Seebeck coefficients and conductivities by 3% or less, with a coefficient's size taken as at least 86 μV/K and at most 500. Any that it changes by over 5%, or doesn't give, is null, as is an axis's coefficient wherever its conductivity is. So is any mass or power factor that rests on one, or itself changes by over 10%, or whose best doping isn't settled.", "If the real crystal has a gap, even HSE06 may leave it too narrow or closed, since the structure was relaxed without one, which can move the bonds that set it.", "The undoped crystal's own electrons and holes change the coefficient by 10 μV/K or more up to 10²⁰ per cm³ at 300 K, up to 10²⁰ at 600 K and up to 10²⁰ at 900 K, and the second set's often at heavier doping and lower temperature too. Those values, of which some even have their sign reversed, hang on the overlap, and on giving electrons and holes the same relaxation time.", "The undoped values hang on the overlap, and the coefficient above all on the assumption that electrons and holes have the same relaxation time. At 300, 600 and 900 K the two sets disagree even in its sign, so the bands alone don't settle it.", "A Seebeck coefficient is also null where the Fermi level would lie over 0.5 eV beyond the overlap, which wasn't calculated.", "The highest power factor is sought among the dopings of 10¹⁷ to 10²¹ per cm³ that give the coefficient the carriers' own sign, and leave the Fermi level within 0.5 eV of the overlap. At 300, 600 and 900 K its coefficient is under 100 μV/K in size, so the carriers' own conduction of heat would leave a poor thermoelectric.", "The remaining notes are on the crystal's structure and ground state.", "Learned potentials relaxed some other structures of this formula and put them higher, and DFT didn't calculate them, so one may still be lower."]}, "run_times": {"this_property": ["r²SCAN+SOC single point with band energies, 22 runs (6 atoms, 500 k-points): from 7 s (bands at 8 k-points) to 21 s (bands at 231 k-points) on 16 vCPUs, summing to 6.0 min.", "Gaussian-process model of a hybrid's correction to the bands, 3 runs: 2 s each on 4 vCPUs, summing to 6 s.", "HSE06+SOC single point with band energies, 2 runs (6 atoms, 75 k-points, light settings): 4.3 min (bands at 17 k-points) and 4.7 min (bands at 21 k-points) on 16 vCPUs (AMD EPYC).", "BoltzTraP2, band interpolation and Boltzmann transport, 3 runs (6 atoms, 7 bands): from 3.9 min (2,835 irreducible k-points) to 5.2 min (3,435 irreducible k-points) on 16 vCPUs, summing to 14 min.", "BoltzTraP2, band interpolation and Boltzmann transport (6 atoms, 7 bands, 3,435 irreducible k-points): 3.0 min on 4 vCPUs (Intel Xeon).", "BoltzTraP2, band interpolation and search for valleys (6 atoms, 7 bands, 659 irreducible k-points): 55 s on 4 vCPUs (Intel Xeon).", "Together these used 7.9 vCPU-hours."]}}